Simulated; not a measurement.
{"formula": "Sr2Mg17", "space_group": "R-3m", "property": "electric field gradients and quadrupole couplings", "method": {"name": "r²SCAN", "program": "dft", "known_error": "In our tests on 74 crystals, 83 quadrupole couplings of various elements lay typically 10% from the measured ones, and within 25% four times in five, though small ones can be far off."}, "caution": "Some of these results are doubtful; see the notes after them.", "values": {"sites": null}, "structure": {"cell": {"a": 10.5, "c": 15.373}, "sites": [["Sr", "6c", 0, 0, 0.338], ["Mg", "6c", 0, 0, 0.0986], ["Mg", "9d", 0.5, 0, 0.5], ["Mg", "18f", 0.2959, 0, 0], ["Mg", "18h", 0.1656, 0.8344, 0.4864]], "relaxed_in": "r²SCAN", "starting_structure": "a calculated one from the Alexandria database"}, "ground_state": {"method": "r²SCAN", "program": "dft", "energy_above_hull_meV_per_atom": 0, "magnetic_order": "none"}, "notes_on_the_results": {"notes": ["The gradients are for atoms at rest. Vzz is the tensor's principal value of largest size, in 10²¹ V/m², and η its asymmetry. C_Q is the size of eQVzz/h, for ²⁵Mg, which has spin 5/2 and Q = +199 mb (Stone, IAEA, INDC(NDS)-0833, 2021). A site's number counts its element's sites in the structure's order. None is given as a value, since a gradient at Mg didn't settle.", "The gradient at Mg1 didn't settle, since its Vzz of about +0.09 changes by 0.05 on a coarser mesh of k-points.", "At Mg2, Vzz = +0.25 towards a neighbouring Mg and η = 0.88, so ²⁵Mg has C_Q = 1.18 MHz and its highest NQR line at 0.319 MHz. A coarser mesh of k-points changes it by 8%.", "At Mg3, Vzz = +0.63 at right angles to c and η = 0.63, so ²⁵Mg has C_Q = 3.03 MHz and its highest NQR line at 0.853 MHz.", "At Mg4, Vzz = −0.62 at right angles to c and η = 0.47, so ²⁵Mg has C_Q = 2.98 MHz and its highest NQR line at 0.859 MHz.", "Vzz at other sites: Sr +0.20.", "At another element's site that isn't called unsure, a coarser mesh of k-points may change the gradient by up to a quarter, or by 0.04 × 10²¹ V/m² where it is small."]}, "run_times": {"this_property": ["r²SCAN single point with electric field gradients, 2 runs (19 atoms): 9 s (500 k-points) and 24 s (200 k-points) on 16 vCPUs."]}}